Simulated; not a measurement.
{"formula": "Zn3MnCr8Se16", "space_group": "R3m", "property": "relaxed structure and formation energy", "method": {"name": "r²SCAN", "program": "dft", "known_error": "On compounds other than oxides and halides in our tests, it missed measured formation enthalpies by 0.06 eV per atom and volumes by 1.6% on average. Its competing phases and elements may have used any of our builds. Put on one zero, their energies agreed within 0.13 meV per atom in nine of ten, but about one magnetic run in fifty ended in another state."}, "notes": ["A learned potential took the relaxation's first steps, and DFT finished it. No distortion of lower symmetry was looked for, except any that an order of spins or orbitals brings, so the crystal may be unstable against one.", "The hull is built from a list of measured and predicted phases of these elements, in the same method. Most of those were relaxed by a learned potential and then loosely by DFT, which in a few left the potential's cell as it was.", "In our tests the cohesive energies of 22 transition metals missed by 0.4 eV per atom on average, and a compound carries its elements' errors in proportion.", "A label such as Zn1 counts that element's sites, in the structure's order.", "Our list of phases has no other structure of this formula, so none was compared.", "The relaxed crystal is itself among the listed phases, one from the Materials Project.", "r²SCAN can choose the wrong magnetic order, or give one to a crystal that really has none."], "caution": "Some of these results are doubtful; see the notes after them.", "structure": {"cell": {"a": 7.472, "c": 36.609}, "sites": [["Zn", "3a", 0, 0, 0], ["Zn", "3a", 0, 0, 0.1249], ["Zn", "3a", 0, 0, 0.5], ["Mn", "3a", 0, 0, 0.6252], ["Cr", "3a", 0, 0, 0.3126], ["Cr", "3a", 0, 0, 0.8124], ["Cr", "9b", 0.1664, 0.8336, 0.3963], ["Cr", "9b", 0.1668, 0.8332, 0.8954], ["Se", "3a", 0, 0, 0.1919], ["Se", "3a", 0, 0, 0.433], ["Se", "3a", 0, 0, 0.6932], ["Se", "3a", 0, 0, 0.9326], ["Se", "9b", 0.1525, 0.8475, 0.2689], ["Se", "9b", 0.1541, 0.8459, 0.7694], ["Se", "9b", 0.1793, 0.8207, 0.0226], ["Se", "9b", 0.1793, 0.8207, 0.5222]], "relaxed_in": "r²SCAN", "before_relaxation": {"source": "a calculated one from the Materials Project", "space_group": "R3m", "cell": {"a": 7.517, "c": 36.805}, "sites": [["Zn", "3a", 0, 0, 0], ["Zn", "3a", 0, 0, 0.125], ["Zn", "3a", 0, 0, 0.5], ["Mn", "3a", 0, 0, 0.625], ["Cr", "3a", 0, 0, 0.3126], ["Cr", "3a", 0, 0, 0.8125], ["Cr", "9b", 0.1665, 0.8335, 0.3959], ["Cr", "9b", 0.1667, 0.8333, 0.8957], ["Se", "3a", 0, 0, 0.1926], ["Se", "3a", 0, 0, 0.4324], ["Se", "3a", 0, 0, 0.6925], ["Se", "3a", 0, 0, 0.9324], ["Se", "9b", 0.1532, 0.8468, 0.2691], ["Se", "9b", 0.153, 0.847, 0.7691], ["Se", "9b", 0.1802, 0.8198, 0.0225], ["Se", "9b", 0.1802, 0.8198, 0.5225]]}}, "values": {"formation_energy_eV_per_atom": -0.876, "energy_above_hull_meV_per_atom": 0, "cohesive_energy_eV_per_atom": 3.59, "band_gap_eV": 0.79, "density_g_per_cm3": 5.43, "volume_Å3_per_atom": 21.07, "magnetic_order": "ferromagnetic", "kind_of_order_is_decided_in_this_method": true, "net_moment_μB_per_formula_unit": 29.0, "dimensions_of_bonding": 3, "is_polar": true, "nearest_neighbours_Å": {"Zn–Se": 2.45, "Mn–Se": 2.49, "Cr–Se": 2.54}, "neighbours": {"Zn1, Zn2 and Zn3": "4 Se at 2.45 to 2.47 Å [ZnSe₄ tetrahedron]", "Mn": "4 Se at 2.49 Å [MnSe₄ tetrahedron]", "Cr1, Cr2, Cr3 and Cr4": "6 Se at 2.54 to 2.55 Å [CrSe₆ octahedron, angles 85 to 95°]", "Se1, Se2, Se4, Se6, Se7 and Se8": "1 Zn at 2.45 to 2.47 Å and 3 Cr at 2.54 to 2.55 Å", "Se3 and Se5": "1 Mn at 2.49 Å and 3 Cr at 2.54 Å"}, "shortest_distances_of_other_pairs_Å": {"Cr–Cr": 3.72}, "lowest_mixture_of_other_formulas": [{"formula": "ZnCr2Se4", "space_group": "Fd-3m", "share_of_atoms": 0.75, "formation_energy_eV_per_atom": -0.869, "structure_is_from": "the Materials Project"}, {"formula": "MnCr2Se4", "space_group": "Fd-3m", "share_of_atoms": 0.25, "formation_energy_eV_per_atom": -0.9, "structure_is_by_analogy": true}], "energy_above_that_mixture_meV_per_atom": 0}, "notes_on_the_results": {"notes": ["Through its 4 Se, each Zn shares corners with 12 Cr. Through its 4 Se, Mn shares corners with 12 Cr. Through its 6 Se, each Cr shares edges with 6 Cr, and corners with 3 to 6 Zn and 0 to 3 Mn.", "The formation energy is relative to hcp Zn, antiferromagnetic δ-Mn (lower in r²SCAN than its usual form), antiferromagnetic bcc Cr and trigonal Se.", "Whether the band gap is direct is left open, since the calculated cell is nearly 2 copies of a smaller one, whose bands it folds together.", "Without a U, the gap in r²SCAN of a compound with moments on an open d shell can be several times too narrow."]}, "run_times": {"relaxation_and_ground_state": ["The learned potential PET-OMat, first guess at the structure, which DFT may not use (28 atoms): 11 s on 4 vCPUs (AMD EPYC).", "r²SCAN single point, 33 runs (spin-polarised): from 23 s (28 atoms, 25 k-points, light settings) to 3.0 min (56 atoms, 16 k-points, light settings) on 4 vCPUs, summing to 33 min.", "r²SCAN single point, 10 runs (spin-polarised): from 16 s (56 atoms, 16 k-points, light settings) to 84 s (56 atoms, 49 k-points) on 16 vCPUs, summing to 5.4 min.", "r²SCAN relaxation (28 atoms, 32 k-points, spin-polarised, 5 steps): 39 s on 16 vCPUs (AMD EPYC).", "r²SCAN relaxation (56 atoms, 49 k-points, spin-polarised, 5 steps): 8 s on one H100 GPU.", "r²SCAN single point with band energies, 2 runs (28 atoms, 98 k-points, spin-polarised): 74 s (bands at 25 k-points) and 88 s (bands at 40 k-points) on 16 vCPUs (AMD EPYC).", "Together these used 4.5 vCPU-hours and 8 s of an H100."]}}